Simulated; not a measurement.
{"material": "Im-3m Nb(100) on Fm-3m ErAs(100)", "family": "joints between two conductors", "design": {"substrate": "ErAs", "film": "Nb", "fit": 1}, "method": "One abrupt interface between two stoichiometric slabs in vacuum, at 0 K, with the film strained to the substrate. Indices are on the axes of each space group's standard setting. Each crystal was relaxed beforehand in r²SCAN+rVV10 in VASP. The learned potential PET-MAD ranked its faces and endings, and with D3 chose the arrangement, and but for magnetic metals and some other magnets set the film's thinning and inner displacements and each slab's far face, which DFT holds as they are. r²SCAN+rVV10 in our DFT code (PAW, 480 eV, dipole correction) relaxed up to 6 Å on each side of the interface, and the same atoms of each slab alone, for up to three pairs of endings. The values are those of the pair with the highest work of separation less the cost of its two cuts, which is the potential's less what the bare slabs gain in DFT.", "check_against_measurements": {"summary": "The works were compared with published values for 30 pairs. The 6 pairs of solid elements, whose values rest on estimated surface energies, were 0.27 J/m² off (root mean square), but the 24 of a metal on a carbide, nitride or boride, mostly measured as liquid drops and then raised by 28% (the median by which the solid metals' calculated surface energies exceed their liquids' measured surface tensions), were 1.3 J/m² too high on average, and their differences hardly beat predicting none (1.15 against 1.26 J/m²). The work functions of 41 faces, nearly all of elements, were 0.31 eV off, and 0.11 eV too low on average. Works between other compounds, and the distance, are unchecked. About a fifth of the library was added after this comparison: most of its magnets, ordered alloys and semimetals, every crystal of over 24 atoms, and those with Pr, Nd or a noble gas.", "properties": {"work of separation": {"bar": "missed, with an error in a change of 1.18 J/m², against a bar of 0.45 and 1.44 for predicting no change", "least_change_taken_as_resolved": "1.45 J/m²"}, "contact potential": {"bar": "missed, with an error in a change of 0.41 eV, against a bar of 0.30 and 0.82 for predicting no change", "least_change_taken_as_resolved": "0.45 eV"}}}, "known_limit": "Where our DFT code holds a lanthanide's 4f shell in the core, it uses pslibrary's PAW files with an added f projector. That projector was set by agreement with VASP, so a repeat in VASP isn't wholly independent.", "warnings": ["The 4f electrons of Er are held in the core, as for a trivalent atom, by pslibrary's PAW files with an added f projector that was set by agreement with VASP.", "Nothing tests how far the two crystals would react in time, or whether this interface could be grown. Other faces, endings or oxygen contents can give very different values."], "caution": "Some of these results are doubtful; see the notes after them.", "substrate": {"formula": "ErAs", "space_group": "Fm-3m", "lattice_lengths_A": [5.739, 5.739, 5.739], "face": "(100)", "cells_in_the_ending": 1, "outer_planes_before_relaxing": "ErAs, ErAs at 2.9 Å", "on_the_relaxed_bare_face": "each element's outermost atom lies at a depth of 0.0 Å for As and 0.2 Å for Er", "bare_work_function_eV": 4.09}, "film": {"formula": "Nb", "space_group": "Im-3m", "lattice_lengths_A": [3.294, 3.294, 3.294], "face": "(100)", "cells_in_the_ending": 1, "outer_planes_before_relaxing": "Nb, Nb at 1.6 Å", "note": "The lattice lengths are the unstrained crystal's, and the bare levels the strained film's.", "bare_work_function_eV": 3.95}, "fit": "8 cells of Nb(100) on 5 of ErAs(100), with [011] along [01-3], in 82.3 Å² and 106 atoms; the film is strained by −2.6% and −2.6% in the plane and +3.2% along its normal", "values": {"work_of_separation_J_per_m2": 2.28, "shortest_distance_across_A": 2.69, "contact_potential_eV": -0.14}, "standard_errors": {}, "definitions": {"work_of_separation_J_per_m2": "The energy to part the interface into two relaxed slabs, with the film still strained.", "shortest_distance_across_A": "The shortest distance between an atom of the substrate and one of the film.", "contact_potential_eV": "The film's work function less the substrate's, on the bare faces that join."}, "search": ["the learned potential PET-MAD, with D3's dispersion, relaxed 32 placings, and has a work of separation of 2.30 J/m² for this one", "ErAs ends, before relaxing and in one cell of its face, in ErAs, ErAs at 2.9 Å", "the potential has no spin, and was given Y in place of Er"], "other_endings": [], "bonding": "shortest distance across 2.69 Å (Nb–As, the film's atom first); contacts within 1.17 times their covalent radii and 0.7 Å of both atoms' shortest: Nb–As 14.6 per nm² at 2.69–3.02 Å, Nb–Er 6.1 per nm² at 3.02–4.08 Å", "structure": {"cell_A": [[4.058, 8.116, 0.0], [-8.116, 4.058, 0.0], [0.0, 0.0, 38.4]], "symbols": "Er As Er As Er As Er As Er As Er As Er As Er As Er As Er As Er As Er As Er As Er As Er As Er As Er As Er As Er As Er As Er As Er As Er As Er As Er As Nb Nb Nb Nb Nb Nb Nb Nb Nb Nb Nb Nb Nb Nb Nb Nb Nb Nb Nb Nb Nb Nb Nb Nb Nb Nb Nb Nb Nb Nb Nb Nb Nb Nb Nb Nb Nb Nb Nb Nb Nb Nb Nb Nb Nb Nb Nb Nb Nb Nb Nb Nb Nb Nb Nb Nb", "substrate_atoms": 50, "positions_from_the_learned_potential_A": [[-4.06, 4.06, 7.25], [-2.03, 6.09, 7.1], [-2.03, 6.09, 10.05], [-4.06, 4.06, 10.08], [-4.06, 4.06, 12.97], [-2.03, 6.09, 12.97], [-2.02, 6.08, 15.89], [-4.06, 4.04, 15.85], [-4.02, 4.06, 18.64], [-2.0, 6.14, 18.97], [-4.06, 8.12, 7.25], [-2.03, 10.15, 7.1], [-2.03, 10.15, 10.05], [-4.06, 8.12, 10.08], [-4.06, 8.12, 12.97], [-2.03, 10.14, 12.97], [-2.03, 10.14, 15.82], [-4.05, 8.13, 15.85], [-4.07, 8.11, 18.64], [-2.03, 10.14, 19.53], [-0.0, 0.0, 7.25], [-6.09, 6.09, 7.1], [-6.09, 6.09, 10.05], [-0.0, 0.0, 10.08], [0.0, 0.0, 12.97], [-6.09, 6.09, 12.97], [-6.08, 6.09, 15.89], [-8.1, 4.05, 15.84], [0.01, 0.02, 18.64], [-6.08, 6.03, 18.95], [-0.0, 4.06, 7.25], [2.03, 6.09, 7.1], [2.03, 6.09, 10.05], [-0.0, 4.06, 10.08], [0.0, 4.06, 12.97], [2.03, 6.09, 12.97], [2.03, 6.08, 15.89], [0.0, 4.06, 15.92], [0.01, 4.05, 18.8], [2.09, 6.08, 18.96], [-0.0, 8.12, 7.25], [-2.03, 2.03, 7.1], [-2.03, 2.03, 10.05], [-0.0, 8.12, 10.08], [0.0, 8.12, 12.97], [-2.03, 2.03, 12.97], [-2.02, 2.03, 15.89], [-0.01, 8.12, 15.84], [0.02, 8.09, 18.63], [-2.07, 2.04, 18.96], [0.01, 9.11, 31.3], [-3.03, 3.03, 29.74], [-5.06, 4.04, 28.06], [-3.03, 3.03, 26.35], [-5.14, 4.07, 24.68], [-3.07, 3.04, 23.04], [-5.52, 4.24, 21.22], [-2.02, 5.05, 31.3], [-1.0, 7.09, 29.74], [-3.03, 8.1, 28.06], [-1.0, 7.09, 26.35], [-2.97, 8.07, 24.68], [-1.0, 7.12, 23.04], [-2.59, 7.91, 21.22], [1.02, 6.07, 31.3], [2.04, 8.1, 29.74], [0.01, 9.12, 28.06], [2.04, 8.1, 26.35], [0.03, 9.18, 24.68], [2.02, 8.1, 22.96], [0.18, 9.57, 21.23], [-4.05, 11.14, 31.3], [-7.09, 5.06, 29.74], [-1.0, 2.01, 28.06], [-7.09, 5.06, 26.35], [-0.95, 1.99, 24.67], [-7.11, 5.02, 23.04], [-0.83, 1.82, 21.33], [-1.01, 2.01, 31.3], [0.01, 4.04, 29.74], [-2.02, 5.06, 28.06], [0.01, 4.04, 26.35], [-2.05, 5.0, 24.67], [0.0, 4.04, 22.86], [-2.22, 4.85, 21.32], [-6.08, 7.08, 31.3], [-5.06, 9.11, 29.74], [1.02, 6.07, 28.06], [-5.06, 9.12, 26.35], [0.96, 6.09, 24.67], [-5.04, 9.1, 23.03], [0.8, 6.27, 21.31], [-3.03, 8.1, 31.3], [-2.02, 10.13, 29.74], [-4.05, 11.14, 28.06], [-2.02, 10.13, 26.35], [-4.09, 11.07, 24.67], [-2.03, 10.13, 22.95], [-4.25, 10.7, 21.22], [-5.06, 4.04, 31.3], [-4.05, 6.07, 29.74], [-6.08, 7.09, 28.06], [-4.05, 6.07, 26.35], [-6.06, 7.14, 24.67], [-4.05, 6.07, 22.96], [-5.89, 7.28, 21.32]], "relaxed_positions_A": [[-4.06, 4.06, 7.25], [-2.03, 6.09, 7.1], [-2.03, 6.09, 10.05], [-4.06, 4.06, 10.08], [-4.06, 4.06, 12.97], [-2.03, 6.09, 12.97], [-2.03, 6.08, 15.83], [-4.06, 4.04, 15.81], [-3.99, 4.03, 18.56], [-2.06, 6.13, 18.81], [-4.06, 8.12, 7.25], [-2.03, 10.15, 7.1], [-2.03, 10.15, 10.05], [-4.06, 8.12, 10.08], [-4.06, 8.12, 12.97], [-2.03, 10.14, 12.97], [-2.03, 10.14, 15.77], [-4.05, 8.13, 15.81], [-4.12, 8.13, 18.56], [-2.03, 10.14, 19.36], [-0.0, 0.0, 7.25], [-6.09, 6.09, 7.1], [-6.09, 6.09, 10.05], [-0.0, 0.0, 10.08], [0.0, 0.0, 12.97], [-6.09, 6.09, 12.97], [-6.09, 6.09, 15.83], [-8.1, 4.05, 15.81], [0.02, 0.06, 18.56], [-6.05, 6.03, 18.81], [-0.0, 4.06, 7.25], [2.03, 6.09, 7.1], [2.03, 6.09, 10.05], [-0.0, 4.06, 10.08], [0.0, 4.06, 12.97], [2.03, 6.09, 12.97], [2.03, 6.09, 15.83], [0.0, 4.06, 15.9], [0.0, 4.06, 18.75], [2.08, 6.12, 18.81], [-0.0, 8.12, 7.25], [-2.03, 2.03, 7.1], [-2.03, 2.03, 10.05], [-0.0, 8.12, 10.08], [0.0, 8.12, 12.97], [-2.03, 2.03, 12.97], [-2.02, 2.03, 15.83], [-0.01, 8.12, 15.81], [-0.02, 8.05, 18.56], [-2.08, 1.99, 18.81], [0.0, 9.12, 31.26], [-3.04, 3.03, 29.7], [-5.07, 4.05, 28.01], [-3.04, 3.03, 26.31], [-5.1, 4.06, 24.66], [-3.07, 3.08, 22.98], [-5.54, 4.21, 21.15], [-2.03, 5.06, 31.26], [-1.01, 7.09, 29.7], [-3.04, 8.11, 28.01], [-1.01, 7.09, 26.31], [-3.01, 8.1, 24.66], [-0.96, 7.12, 22.98], [-2.57, 7.95, 21.15], [1.02, 6.07, 31.26], [2.03, 8.11, 29.7], [0.0, 9.12, 28.01], [2.03, 8.11, 26.31], [0.01, 9.16, 24.66], [2.03, 8.11, 22.96], [0.15, 9.59, 21.15], [-4.06, 11.15, 31.26], [-7.1, 5.06, 29.7], [-1.01, 2.02, 28.01], [-7.1, 5.06, 26.31], [-0.97, 2.02, 24.6], [-7.15, 5.03, 22.98], [-1.01, 1.83, 21.27], [-1.01, 2.02, 31.26], [0.0, 4.05, 29.7], [-2.03, 5.06, 28.01], [0.0, 4.05, 26.31], [-2.03, 5.02, 24.6], [0.0, 4.05, 22.83], [-2.22, 5.06, 21.27], [-6.08, 7.09, 31.26], [-5.07, 9.12, 29.7], [1.02, 6.08, 28.01], [-5.07, 9.12, 26.31], [0.98, 6.08, 24.6], [-5.04, 9.07, 22.98], [1.01, 6.28, 21.27], [-3.04, 8.1, 31.26], [-2.02, 10.13, 29.7], [-4.05, 11.15, 28.01], [-2.03, 10.14, 26.31], [-4.06, 11.11, 24.66], [-2.03, 10.14, 22.96], [-4.21, 10.69, 21.15], [-5.07, 4.05, 31.26], [-4.05, 6.08, 29.7], [-6.08, 7.09, 28.01], [-4.05, 6.08, 26.31], [-6.08, 7.14, 24.6], [-4.05, 6.08, 22.96], [-5.9, 7.09, 21.28]], "largest_force_eV_per_A": 0.074}, "notes_on_the_results": {"warnings": ["ErAs has few states at its Fermi level, which its faces, strain or doping can therefore move, and it's calculated without spin–orbit coupling."]}, "run_times": ["structure search with the learned potential PET-MAD and D3 (106 atoms): 151 s on 16 vCPUs (Intel Xeon).", "r²SCAN+rVV10 relaxation of a slab in our DFT code, 2 runs (50 to 106 atoms): 49 to 206 s each on 16 vCPUs (AMD EPYC).", "r²SCAN+rVV10 single point of a slab in our DFT code (106 atoms): 388 s on 60 vCPUs (Intel Xeon).", "r²SCAN+rVV10 single point of a slab in our DFT code (50 atoms): 73 s on 16 vCPUs (Intel Xeon).", "r²SCAN+rVV10 relaxation of a slab in our DFT code (56 atoms): 326 s on 16 vCPUs (Intel Xeon).", "r²SCAN+rVV10 single point of a slab in our DFT code (56 atoms): 322 s on 16 vCPUs (AMD EPYC)."]}